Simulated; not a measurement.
{"formula": "CdGeN2", "space_group": "Pna2_1", "property": "quasiparticle band gap", "method": {"name": "G₀W₀ from r²SCAN with the DFT code's correction for the incomplete basis, without phonons or spin–orbit coupling, but for the values that name the coupling", "program": "The DFT code, with the basis correction from", "known_error": "In our tests on 12 compounds of Cd, G₀W₀ from r²SCAN with the basis correction and the self-energy's diagonal alone missed 12 measured band gaps by 0.1 eV on average (by 4% in the median) and by 0.3 at worst, and was too wide in 5 and too narrow in 7. Spin–orbit coupling was included in those tests. No compound in those tests contains N, or has a measured gap over 2.58 eV, so the error may be larger here."}, "notes": ["For the gap with spin–orbit coupling, each band edge is moved as the coupling moves it in r²SCAN.", "Excitons absorb light below this gap: by some tens of meV in a covalent semiconductor, by up to several tenths of an eV in an oxide, and by 1 to 4 eV where molecular ions or separate groups, such as NO₂⁻ or VO₄³⁻, hold them.", "Coordinates of k are in the reciprocal axes of the conventional cell."], "caution": "Some of these results are doubtful; see the notes after them.", "structure": {"cell": {"a": 5.613, "b": 6.891, "c": 5.425}, "sites": [["Cd", "4a", 0.0789, 0.1236, 0], ["Ge", "4a", 0.0662, 0.6254, 0.0033], ["N", "4a", 0.0475, 0.5928, 0.3435], ["N", "4a", 0.1143, 0.1576, 0.4151]], "relaxed_in": "r²SCAN", "starting_structure": "a calculated one from the Materials Project"}, "values": {"band_gap_eV": 2.39, "gap_type": "indirect, but nearly direct", "valence_top_at": "zone-boundary point k = (0, 0.5, 0.5)", "conduction_bottom_at": "Γ", "least_direct_gap_eV": 2.43, "least_direct_gap_at": "Γ", "numerical_error_eV": 0.25, "quasiparticle_weight_at_valence_top": 0.76, "quasiparticle_weight_at_conduction_bottom": 0.81, "gap_between_the_same_states_in_r²SCAN_eV": 1.45, "gap_between_the_same_states_with_bare_exchange_eV": 8.7, "band_gap_with_spin_orbit_eV": 2.39, "least_direct_gap_with_spin_orbit_eV": 2.43}, "ground_state": {"method": "r²SCAN", "program": "dft", "energy_above_hull_meV_per_atom": 0, "band_gap_eV": 1.45, "magnetic_order": "none"}, "notes_on_the_results": {"notes": ["Other k-points, in another valley or along a flat band, lie so near an edge in energy that whether the gap is direct is too close to tell. Taken at face value, the valence band is 0.03 eV lower at Γ than at the zone-boundary point k = (0, 0.5, 0.5).", "On 64 k-points, with the screening and the empty bands cut off at 100 eV, G₀W₀'s gap is an unconverged 2.10 eV between the final edge states. Extrapolating the mesh, from 32 and 64 points, changes that by +0.02 eV. The DFT code's own correction for the incomplete basis, taken from two further runs on that finer mesh, one without it and one with it and with the program's own choice of bands and screening cutoff, changes it by +0.27 eV. The numerical error is about ±0.25 eV, mostly from the basis. The basis's share of that error isn't measured for this crystal, but is taken as 40% of the correction, and at least 0.25 eV.", "The compact d levels of Cd converge very slowly with the basis in GW, so where they form a band edge, the gap rests on the DFT code's correction for that basis, and may be off by a few tenths of an eV. Its accuracy isn't established for Cd, where the error may be larger.", "Spin–orbit coupling changes r²SCAN's gap by under 0.02 eV.", "As is usual, this G₀W₀ takes only the self-energy's diagonal, and linearises the quasiparticle equation. The weights Z are from the runs without the basis correction.", "The DFT code gives the quasiparticle levels and their correction for the basis, and our own scripts extrapolate them in k-points and interpolate them onto a denser mesh of k-points."]}, "run_times": {"this_property": ["G₀W₀@r²SCAN quasiparticle energies with their ground state, 2 runs (16 atoms, 565 bands, 100 eV screening cutoff): 45 s (32 k-points) and 81 s (64 k-points) on 16 vCPUs.", "r²SCAN single point with band energies (16 atoms, 48 k-points, bands at 16 k-points): 14 s on 4 vCPUs (Intel Xeon).", "G₀W₀@r²SCAN quasiparticle energies without the basis correction, with their ground state (16 atoms, 64 k-points, 565 bands, 100 eV screening cutoff): 6.5 min on 4 vCPUs (Intel Xeon).", "G₀W₀@r²SCAN quasiparticle energies with the basis correction, with their ground state (16 atoms, 64 k-points, 383 bands, 100 eV screening cutoff): 7.6 min on 4 vCPUs (Intel Xeon).", "r²SCAN+SOC single point with band energies (16 atoms, 48 k-points, with a search for the band edges over many further k-points): 27 s on 16 vCPUs (AMD EPYC).", "Together these used 98 vCPU-minutes."]}}